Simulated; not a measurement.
{"formula": "Ra2VBr6", "space_group": "P2_1/c", "property": "magnetic ground state among collinear orders", "method": {"name": "r²SCAN+U+rVV10 (U = 1 eV on V)", "program": "dft", "known_error": "On oxides and halides with a U in our tests, it told rightly whether a magnet has a net moment or is an antiferromagnet in 158 of 184, missed measured ordered moments by 0.3 μB on average, and gave an order to 10 of 11 that really have none."}, "notes": ["The moments are spins alone, and a site's is that within a sphere whose radius is about 0.4 of its atom's shortest bond.", "The values with spin–orbit coupling rest on a further run, with no atom moved and the spins started along c. All the others leave it out.", "Nearly all the compounds of Ra from which the hull is built are copies of like elements' compounds, so a missing competing phase is likelier than usual.", "In our tests on five chlorides and bromides, the gap in r²SCAN with a U was up to 1.5 eV too narrow."], "caution": "Some of these results are doubtful; see the notes after them.", "values": {"magnetic_order": "antiferromagnetic", "kind_of_order_is_decided_in_this_method": false, "net_moment_μB_per_formula_unit": 0.0, "site_moments_μB": {"V": [2.57, -2.57]}, "with_spin_orbit": {"sizes_of_spin_moments_μB": {"V": 2.57}}, "without_it_on_the_same_k_points": {"sizes_of_spin_moments_μB": {"V": 2.57}}, "list_of_orders": [{"order": "the ground state's order (spins opposed in none of the V–V pairs at 7.05 Å and all at 7.42 Å)", "energy_meV_per_magnetic_atom": -0.3}, {"order": "spins opposed in none of the V–V pairs at 7.05 Å and half at 7.42 Å", "energy_meV_per_magnetic_atom": -0.2}, {"order": "spins opposed in all of the V–V pairs at 7.05 Å and half at 7.42 Å", "energy_meV_per_magnetic_atom": -0.1}, {"order": "spins opposed in all of the V–V pairs at 7.05 Å and none at 7.42 Å", "energy_meV_per_magnetic_atom": -0.1}, {"order": "parallel spins", "energy_meV_per_magnetic_atom": 0}]}, "structure": {"cell": {"a": 7.05, "b": 8.118, "c": 12.434, "beta": 123.53}, "sites": [["Ra", "4e", 0.2827, 0.0924, 0.7446], ["V", "2a", 0, 0, 0], ["Br", "4e", 0.1787, 0.008, 0.2507], ["Br", "4e", 0.2139, 0.712, 0.0378], ["Br", "4e", 0.3489, 0.1763, 0.0375]], "relaxed_in": "r²SCAN+U+rVV10 (U = 1 eV on V)", "starting_structure": "a guess, made by putting other elements into another crystal's structure, with its cell estimated from like compounds, by learned potentials and a fit to DFT's volumes"}, "ground_state": {"method": "r²SCAN+U+rVV10", "program": "dft", "energy_above_hull_meV_per_atom": 7}, "notes_on_the_results": {"notes": ["By their coarse meshes of k-points, the list's energies can be several meV off.", "The magnetic order is undecided, since the lowest states are too close to rank with confidence. One of them has a net moment of 3.0 μB per formula unit, and the values are for another. Spins are parallel out to 7.05 Å, and opposed in all of the V–V pairs at 7.42 Å and in all at 7.51 Å. The spins form alternating (001) layers, 5.2 Å apart. With its spins parallel, the net moment is 3.00 μB per formula unit, which counts the spin outside the spheres too. The spins lie 7.1 Å or more apart and hardly couple, so they would be paramagnetic at all but the lowest temperatures.", "This is the lowest state found from seven collinear starts. The list's distances and energies, per V, are from rougher runs with fewer k-points, on the structure relaxed from parallel spins. With the full k-points, and relaxed only where that promised a gain, this state lies 0.4 meV per V below parallel spins. Relaxing this order promised next to no gain, so its structure is the one to which the parallel start relaxed. The gap depends on the order: in r²SCAN+U+rVV10 and on the same k-points, another state, with a net moment of 3.0 μB per formula unit, has a gap that is 0.13 eV narrower. The list leaves out further states, from 0.0 up."]}}